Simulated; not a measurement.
{"film": "amorphous In–Ga oxide (In:Ga = 3:1)", "defect": "one H in an oxygen vacancy", "method": "Plane-wave PAW DFT in VASP 6.6.1, with the potentials In_d, Ga_d_GW, Zn, O and H, at 450 eV, in a periodic amorphous cell of about 72 metal atoms, made self-consistent at the one k-point (¼, ¼, ¼). Each run begins with a rough one in PBEsol, which in a charged cell gives a BRMIX warning, as it starts from neutral atoms. Every run is a single point at a structure that r²SCAN relaxed in our DFT code, in a cell that a learned potential had quenched. A defect's structure is a minimum from a search about one site. It needn't be the lowest there, nor its charge the stable one. The cell has one defect for about 100 O, and a uniform background cancels any charge. Its O are matched to the perfect film's by the least movement, which also names any vacant site, and a distance from the defect is from the nearest of that site and its H. r²SCAN and LAK are meta-GGAs, and HSE06 is a screened hybrid. A shift is a core electron's binding energy, as XPS sees it, less its element's mean in the perfect cell. An initial-state shift has no hole, and is that of the depth of r²SCAN's 1s level, for the metals too. A shift with the hole comes from the cost in total energy of taking an electron from one atom's O 1s, In 3d, Ga 2p or Zn 2p shell and out of the cell, while the valence electrons relax, without spin, and the atoms and the other core electrons are held. That cost less the 1s level's depth is set against its mean over eight O, or two atoms of that metal, drawn at random from the perfect cell, and the difference is added to the initial-state shift. A defect's cell is aligned with the perfect one on the levels of the half of the atoms that lie furthest from the defect. The atoms described are any hydroxyl's O, the nearest metal to any H on metal and, where electrons are trapped, the nearby metal or pair of metals whose spheres gain most s electrons in r²SCAN. Beside an H, those must also match the metals that hold the electrons in our DFT code. If that leaves no O or no metal, the most changed one is added, which is that within 4 Å whose 1s level the defect moves most, up or down. In, Ga and Zn count as bonded to O within 2.65, 2.35 and 2.5 Å, and to H within 2.45, 2.2 and 2.25, and H to O within 1.3.", "film's_making": "The film is modelled by 8 cubic, periodic and stoichiometric cells of 180 atoms, with no surface and no hydrogen of their own. A learned potential cooled each from a melt, at 10 K/ps from 1,900 to 700 K, at no pressure. r²SCAN relaxed the cells to zero pressure, though a cube keeps a shear stress of about 1 GPa, and aged them: it put a vacancy (neutral, and +2) or a proton at each O, or a hydride beside each metal atom, relaxed, undid that and relaxed again, and kept any form that was over 0.04 eV lower with no O–O or metal–metal bond. A wider search can still find lower ones. A sputtered or ALD film isn't made so, and its structure may differ.", "known_errors": "An initial-state shift can have the wrong sign beside a defect: in our first 450 or so defects, r²SCAN's hole added 0.4 to 1.0 eV at a hydroxyl, and took 0.3 to 1.0 eV from a metal with trapped electrons, 0.2 ± 0.1 from a hydride's metal and 0.1 ± 0.2 from an O beside a vacancy. Beside a charged defect that was alone, with no free carriers, the shifts would be roughly 0.2 eV higher for each positive charge and lower for each negative one, which can be 100% of them, and that isn't added. The few drawn atoms leave the zero of the shifts with a hole unsure by about 0.04 eV, or 8% of a shift of 0.5 eV. In five defects' cells, a cutoff of 600 eV or four k-points moved r²SCAN's shifts by at most 0.01 eV, or 2% of their mean size. Between gases, such shifts were within about 5% of those of PySCF with all electrons, though each metal had only two or three gases. No larger cell was tried, and no second code has repeated a film.", "lab_check": "Against hydroxyls' measured O 1s shifts in eight crystalline hydroxides and oxyhydroxides, r²SCAN's were 14% (0.16 eV) off on average, mostly too small, which passes our bar of 25%. LAK's and HSE06's were 12% off. In amorphous InGaZnO₄, ZnGa₂O₄ and ZnAl₂O₄, seven separations of O 1s from a metal's line, less the same in that metal's own oxide, were 92% (0.23 eV) off in r²SCAN, which misses that bar, though the sources themselves scatter by 0.1 to 0.3 eV. The shifts of metal–metal bonds in GaSe and InSe had the right sign and were 33% too small, but are too few for a test. No shift at a vacancy or a hydride was checked.", "series": "XPS shifts: single H atoms in oxygen vacancies in amorphous In–Ga oxide (In:Ga = 3:1)", "cell": {"name": "cell 2, site 144", "atoms_with_no_defect": "In54 Ga18 O108", "side_Å": 13.36, "film's_density_g/cm³": 6.51}, "charge": "+1", "hydrogen_is": "H on metal", "metals_about_the_vacant_site_in_the_perfect_film": "In3Ga", "atoms_within_4_Å_of_the_defect_or_described_below,_by_their_numbers_in_this_cell,_xyz_in_Å": "the vacant site: 0.04 0.42 0.06; H 179: 0.00 0.00 0.00; In 8: 1.71 -0.72 0.49; In 33: -1.07 -1.63 -0.50; In 13: -0.78 2.64 0.85; O 139: 0.64 -2.47 0.85; O 112: -1.40 2.37 -1.10; O 89: 2.86 0.97 -0.28; O 98: -2.68 -0.32 -1.18; O 78: -2.19 -1.19 1.66; O 146: 1.04 3.21 -0.52; Ga 66: 2.15 2.13 -1.55; O 93: 0.43 2.43 2.49; O 159: 1.32 1.11 -2.78; O 133: 2.48 -1.45 -1.41; O 104: -0.48 -1.78 -2.63; O 109: 0.56 -0.53 3.24; Ga 62: -2.54 1.31 -2.02; O 111: -2.74 2.22 1.50; In 3: 1.44 -0.90 -3.29; O 150: 3.12 -0.41 2.11; Ga 65: 0.03 1.17 3.78; In 10: -0.97 -1.93 3.24", "about_this_form": ["The film doesn't go back once this defect is undone, so its changes include a lasting rearrangement."], "atoms": [{"line": "O 1s of atom 109", "is": "the most changed O within 4 Å", "neighbours_(and_how_many_O_each_metal_has)": "Ga at 1.86 Å (4 O), In at 2.07 Å (5 O), In at 2.08 Å (5 O)", "from_the_defect_Å": 3.33, "in_the_perfect_film": "Ga at 1.90 Å (4 O), In at 2.13 Å (6 O), In at 2.13 Å (5 O), In at 2.49 Å (6 O)", "moved_from_there_Å": 0.2, "initial-state_shift_in_r²SCAN_eV": 0.23, "of_which_the_change_from_the_perfect_film_eV": -0.4, "shift_with_the_hole_eV": {"r²SCAN": 0.35, "LAK": 0.33, "HSE06": 0.35}}, {"line": "In 3d of atom 8", "is": "the nearest metal to an H on metal", "neighbours": "O at 2.08, 2.18, 2.18 and 2.19 Å; H at 1.92 Å; nearest metal In at 3.09 Å", "from_the_defect_Å": 1.92, "in_the_perfect_film": "O at 2.07, 2.19, 2.20, 2.21, 2.31 and 2.49 Å; nearest metal Ga at 2.93 Å", "moved_from_there_Å": 0.38, "initial-state_shift_in_r²SCAN_eV": 0.48, "of_which_the_change_from_the_perfect_film_eV": -0.12, "shift_with_the_hole_eV": {"r²SCAN": 0.26, "LAK": 0.26, "HSE06": 0.28}}], "other_atoms_within_4_Å": {"columns": "the atom (and its neighbours), its distance from the defect in Å, its initial-state shift in r²SCAN, and the change in that from the perfect film, in eV", "rows": ["In 33 (5 O and 1 H, was 6 O) 2.02 0.66 0.38", "In 13 (5 O, was 6 O) 2.50 0.32 0.26", "O 139 (In3, was In4) 2.69 -0.19 -0.28", "O 112 (In2Ga) 2.69 -0.18 0.18", "O 89 (In3Ga) 2.90 0.25 -0.04", "O 98 (In2Ga) 2.95 -0.07 0.10", "O 78 (In4) 3.00 0.17 -0.02", "O 146 (In3Ga) 3.02 0.43 0.11", "Ga 66 (4 O) 3.16 0.24 0.20", "O 93 (InGa2) 3.18 0.26 0.22", "O 159 (In2Ga) 3.19 -0.18 -0.23", "O 133 (In4) 3.20 -0.13 0.07", "O 104 (In4, was In3) 3.21 0.03 0.15", "Ga 62 (4 O) 3.43 -0.26 0.00", "O 111 (In3) 3.61 -0.08 -0.15", "In 3 (6 O, was 5 O) 3.70 -0.14 -0.04", "O 150 (In4) 3.79 0.30 -0.09", "Ga 65 (4 O) 3.79 -0.39 -0.18", "In 10 (5 O, was 6 O) 3.89 -0.29 -0.09"]}, "initial-state_shifts_in_r²SCAN_of_the_cell's_107_O": {"mean_change_from_the_perfect_film_of_the_13_within_4_Å_eV": -0.03, "greatest_eV": {"here": 1.02, "at_the_same_sites_in_the_perfect_film": 0.83}, "number_over_+0.8_eV": {"here": 1, "at_the_same_sites_in_the_perfect_film": 1}}, "rough_addition_to_the_shifts_beside_the_defect_if_it_were_alone,_with_no_background_or_free_carriers,_as_a_point_charge_in_the_film's_calculated_static_permittivity_eV": 0.17, "mean_seconds_for_one_hole_on_16_vCPUs,_with_the_last_two_starting_from_r²SCAN's_orbitals": {"the start in PBEsol": 236, "r²SCAN": 334, "LAK": 537, "HSE06": 2396}, "run_times": ["r²SCAN ground state, with core levels and field gradients, in VASP, 2 runs (180 atoms): 739 to 842 s each on 16 vCPUs (AMD EPYC).", "single points with a core hole in r²SCAN, then LAK, then HSE06, in VASP, 2 runs (180 atoms): 3,438 to 3,569 s each on 16 vCPUs (Intel Xeon).", "LAK ground state, with core levels and field gradients, in VASP (180 atoms): 985 s on 16 vCPUs (AMD EPYC).", "HSE06 ground state, with core levels and field gradients, in VASP (180 atoms): 2,875 s on 16 vCPUs (Intel Xeon)."]}